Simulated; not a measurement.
{"formula": "Cs3ScNp2S6", "space_group": "C2/m", "property": "band gap", "method": {"name": "HSE06, without phonons or spin–orbit coupling", "program": "dft", "known_error": "We have no test on such magnets, and in our tests on four magnetic dioxides of actinides HSE06 missed the measured gap by 0.3 eV on average."}, "notes": ["Whether the gap is direct is judged in the zone of the magnetic cell, which is 4 times as large as the crystal's primitive cell and folds its bands.", "HSE06 with spin–orbit coupling isn't set up here for magnets.", "Spin–orbit coupling, which is left out, splits a partly filled f shell, and may change this gap markedly.", "The remaining notes are on the crystal's structure and ground state.", "A partly filled 5f shell has several states in r²SCAN, and a calculation can end in one that is up to 0.1 eV per atom above the lowest, with another gap and another ranking of the magnetic orders.", "The ground state's moments on neptunium are the spins alone, without the orbital moments that spin–orbit coupling brings. The real moments on neptunium, and their order, may be quite different, or they may vanish.", "r²SCAN puts the filled 5f levels of neptunium too high and the empty ones too low, so the real gap may be much wider than r²SCAN's.", "The ground state's band edges weren't searched for again with spin–orbit coupling, so its gap with that may be too wide. The ground state's two gaps alone don't show whether spin–orbit coupling has inverted the bands.", "r²SCAN+rVV10 can choose the wrong magnetic order, or give one to a crystal that really has none."], "values": {"band_gap_eV": 1.41, "gap_type": "indirect", "least_direct_gap_eV": 1.67, "band_gap_with_spin_orbit_eV": null}, "structure": {"cell": {"a": 7.059, "b": 12.223, "c": 8.33, "beta": 106.42}, "sites": [["Cs", "2a", 0, 0, 0], ["Cs", "4g", 0, 0.3309, 0], ["Sc", "2d", 0, 0.5, 0.5], ["Np", "4h", 0, 0.1664, 0.5], ["S", "4i", 0.2457, 0, 0.6823], ["S", "8j", 0.2178, 0.3425, 0.6807]], "relaxed_in": "r²SCAN+rVV10", "starting_structure": "a calculated one from the Alexandria database"}, "ground_state": {"method": "r²SCAN+rVV10", "program": "dft", "energy_above_hull_meV_per_atom": 12, "band_gap_eV": 0.45, "band_gap_with_spin_orbit_eV": 0.26, "magnetic_order": "antiferromagnetic"}, "run_times": {"this_property": ["HSE06 single point with band energies, 2 runs (48 atoms, 9 k-points, bands at 3 k-points, spin-polarised): 62 to 77 min each on 32 vCPUs.", "PBEsol+U single point, with its SCF unconverged, 2 runs (48 atoms, 4 k-points, spin-polarised): 13 to 20 min each on 4 vCPUs (Intel Xeon).", "PBEsol+U single point (48 atoms, 4 k-points, spin-polarised): 5.9 min on 16 vCPUs (Intel Xeon).", "PBEsol+U search for the lowest filling of the orbitals, with its SCF unconverged (48 atoms, 4 k-points, spin-polarised, light settings): 7.0 min on 4 vCPUs (Intel Xeon).", "Together these used 78 vCPU-hours."]}}